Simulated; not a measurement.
{"formula": "CsMn(SeO4)2", "space_group": "C2/m", "property": "magnetocrystalline anisotropy and orbital moments", "method": {"name": "r²SCAN with spin–orbit coupling, in the projected form, by second variation", "program": "dft", "known_error": "Our tests hardly cover such a crystal, and so don't give its error. r²SCAN has no unique form for spins that can tilt. On 60 random magnets with small cells, in the DFT code but with older PAW data and coarser k-meshes, the spin–orbit part in its multicollinear form, which we trust less, differed from the projected form's by a median of 21%, and had the other sign for 6. In the projected form, second variation came within 10% of self-consistent runs for 56 of the 58 of those that had both."}, "notes": ["These values belong to the calculated collinear order, which may well not be the real one, and another order would have others.", "In the calculated order, spins are opposed in all of the Mn–Mn pairs at 5.17 Å and in none at 5.34 Å. The real crystal's pattern can be another.", "None of the insulators with first-row d³ or high-spin d⁵ ions that we set against measurement had a measured anisotropy over 0.3 meV per magnetic atom. Where the calculated one was larger, PBE and r²SCAN have differed by as much as a factor of two or three.", "The anisotropy is for 0 K, and includes the dipolar energy. We haven't tested the orbital moments against measurements.", "The remaining notes are on the crystal's structure and ground state.", "r²SCAN can choose the wrong magnetic order, or give one to a crystal that really has none."], "caution": "Some of these results are doubtful; see the notes after them.", "structure": {"cell": {"a": 8.845, "b": 5.344, "c": 8.699, "beta": 93.29}, "sites": [["Cs", "2a", 0, 0, 0], ["Mn", "2c", 0, 0, 0.5], ["Se", "4i", 0.3721, 0, 0.6752], ["O", "4i", 0.2402, 0, 0.5377], ["O", "4i", 0.3186, 0, 0.8499], ["O", "8j", 0.014, 0.2502, 0.3401]], "relaxed_in": "r²SCAN", "starting_structure": "a calculated one, made by putting other elements into a structure from the Materials Project or the Crystallography Open Database and relaxing it with the learned potential PET-OMat"}, "values": {"anisotropy_constant_MJ_per_m3": 0.58, "anisotropy_energy_meV_per_magnetic_atom": 0.74, "easy_axis": "[1 0 0.32]", "hard_axis": "b", "direction_is_clear_of_the_known_error": null, "orbital_moments_μB": {"spins along [1 0 0.32]": {"Mn": -0.026}, "spins along [1 0 −4]": {"Mn": -0.005}}}, "ground_state": {"method": "r²SCAN", "program": "dft", "energy_above_hull_meV_per_atom": 30, "magnetic_order": "antiferromagnetic"}, "notes_on_the_results": {"notes": ["These values may be far off, even in sign, since it is an insulator whose Mn has 4 of one spin's d orbitals, and none of the other's, over 80% full.", "Spin–orbit coupling is added to the collinear state by second variation. In r²SCAN the spin moments within atomic spheres are Mn ±3.32 μB. Without spin–orbit coupling, and on a rough k-mesh, the gap is about 1.0 eV.", "The easiest direction comes out as [1 0 0.32]. Spins along [1 0 −4] cost 0.74 meV per magnetic atom more, and along b, the hardest, 0.79. The barrier between the first two is K = 0.58 MJ/m³.", "In meV per magnetic atom, the energy along [1 0 −4] less that along [1 0 0.32] is made of +0.75 from spin–orbit coupling in second variation and −0.01 from the dipolar fields between the atoms (without a sample's shape). Half the change in each element's spin–orbit energy is Cs +0.00, Mn +0.76, Se +0.02, O −0.02. That splits what two elements cause together equally between them, and would add up to the first part if second order were exact.", "Orbital moments are means over a site's atoms, projected on orthogonalised (Löwdin) atomic orbitals, in second variation, and positive where parallel to the atom's spin.", "The dipolar part is summed over the spin density of the run without spin–orbit coupling. It leaves out each atom's field on itself, taking an atom to be all the points that lie nearest to it. With touching spheres as the atoms, it would be +0.00 meV per magnetic atom, in place of −0.01.", "In its projected form, r²SCAN sees the spin density only along the direction that is being tested, so a tilt of the spins away from that direction has no exchange field.", "The finest k-mesh has 360 points, with a smearing of 0.05 eV. The directions are compared by their free energies at that smearing. The PAW data and the cutoff, of 594 eV, are the defaults of the DFT code.", "The remaining notes are on the crystal's structure and ground state.", "In rougher runs, whose k-points may differ, another magnetic order lies only 0.4 meV per Mn above the one that is given, and has a gap in r²SCAN that is about 0.3 eV wider.", "Without a U, the gap in r²SCAN of a compound with moments on an open d shell can be several times too narrow."]}, "run_times": {"this_property": ["r²SCAN single point (24 atoms, 45 k-points, spin-polarised): 23 s on 4 vCPUs (Intel Xeon).", "NumPy and SciPy, dipolar sum over the spin density: 13 s on 4 vCPUs (Intel Xeon).", "r²SCAN single point with force-theorem magnetic anisotropy, continued from the converged state (24 atoms, 45 k-points, 360-point k-mesh for the non-self-consistent bands, spin-polarised): 5.6 min on 4 vCPUs (Intel Xeon).", "Together these used 25 vCPU-minutes."]}}